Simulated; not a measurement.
{"formula": "Cs2BaIn2I6", "space_group": "C2/m", "property": "Bader charges", "method": {"name": "r²SCAN+rVV10, with Bader's analysis of the density", "program": "our DFT code", "known_error": "In our tests on over 100 crystals, our DFT code's and VASP's mean charges of an element differed by 0.01 e in the median, and by about 0.3 e at most, in perchlorates, where our DFT code's match a calculation with all the electrons."}, "notes": ["A Bader charge is not an oxidation state: in a salt it's usually smaller, and in an alloy it also counts how the atoms share the space.", "Our own script averages the atoms' charges, and gives any maximum of the density on a bond between two like atoms of a non-metal or metalloid to those atoms.", "The values leave out spin–orbit coupling.", "The remaining notes are on the crystal's structure and ground state.", "The gap of a halide in r²SCAN+rVV10 is typically 25 to 35% too narrow, by our tests."], "structure": {"cell": {"a": 16.162, "b": 8.671, "c": 8.53, "beta": 108.37}, "sites": [["Cs", "4i", 0.287, 0, 0.8029], ["Ba", "2a", 0, 0, 0], ["In", "4i", 0.3963, 0, 0.4443], ["I", "4i", 0.189, 0, 0.3261], ["I", "8j", 0.0969, 0.2574, 0.815]], "relaxed_in": "r²SCAN+rVV10", "starting_structure": "a calculated one from the Alexandria database"}, "values": {"mean_charges_e": {"Cs": 0.83, "Ba": 1.49, "In": 0.56, "I": -0.71}, "mean_basin_volumes_Å3": {"Cs": 42.7, "Ba": 29.5, "In": 36.0, "I": 59.2}}, "ground_state": {"method": "r²SCAN+rVV10", "program": "our DFT code", "energy_above_hull_meV_per_atom": 110, "magnetic_order": "none"}, "notes_on_the_results": {"notes": ["The basins leave out 4% of the cell, where the density is under 0.001 electrons per bohr³."]}, "run_times": {"this_property": ["Our DFT code, r²SCAN+rVV10 single point with Bader charges (11 atoms, 75 k-points): 15 s on 16 vCPUs (AMD EPYC)."]}}